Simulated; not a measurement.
{"title": "Electromigration barriers: the Cu vacancy on CuAl(20-1)", "crystal": {"formula": "CuAl", "structure": "space group C2/m", "space group": "C2/m (12)", "r²SCAN conventional cell's edges in Å, and its angles": [11.975, 4.066, 6.854, 90.0, 124.883, 90.0]}, "face": "An ideal cut, bare and relaxed, with no search for a reconstruction or segregation. It has Al and Cu outermost. Of this plane's 8 ideal cuts it's the lowest in r²SCAN, at the exact composition. Those cuts are all between whole layers. A face with only part of its top layer wasn't among them, and can be lower.", "method": "Plane-wave PAW DFT, in a periodic slab of 80 atoms, 8.3 Å thick, with its lowest layers held, about 15 Å of vacuum and a dipole correction, at the perfect crystal's lattice at 0 K, with no spin–orbit coupling or zero-point energy. The learned potential PET-MAD proposed the starting structures, and gives none of the values. Structures and vibrations are r²SCAN's, without spin, with 0.25 eV of Gaussian smearing and k-points about 0.18 Å⁻¹ apart. Energies are single points on an interpolated mesh that is twice as fine, extrapolated from 0.15 eV of smearing to none, each with a search for lower electronic and magnetic states at 0.27 Å⁻¹. PBEsol and RPBE take those structures, scaled to their own volumes of the crystal. The smooth cutoff's middle is 450 eV in r²SCAN and 360 eV in the others. The vibrations of form 2, the saddle of hop 2 and the saddle of hop 7 were run separately, in 23 minutes on an H100, and aren't among its listed runs.", "lab_check": "This method missed its lab check. The main method differed from 11 measured barriers of a metal's own adatom, on faces of Al, Cu, Ir, Rh and W, by 22% on average (9 too high), and gave no value for 1 more. Our limit for passing is 20%. Vacancies, formation energies and compounds' faces are unchecked.", "our_tests": "In r²SCAN, on pure metals, larger slabs moved 47 defects' easiest barriers on average by 5% of their mean size (0.29 eV at most, and 8 by over 10%), their formation energies by 10% (0.22 eV, and 22), and 39 activation energies by 4% (0.28 eV, and 7). Denser k-points moved barriers and activation energies by under 1% on average, and δD's prefactor by up to twofold. Compounds' faces weren't tested so. A search can miss a lower form or route. ", "about": "As this defect travels it carries 1 Cu atom the other way. A migration barrier is the highest saddle of the lowest route found on which the defect advances without end, over the lowest form that has the same atoms, which needn't lie on that route. How much it carries depends on its number too, so the activation energy adds its formation energy, with atoms taken from or given to the bulk. That is an effective energy at 300 °C, with the chemical potentials that the bulk's single defects set at the exact composition. δD is its number per area in equilibrium, with its vibrations' entropy, times its diffusion coefficient and an atom's volume, on a terrace with no steps or thermal expansion. Neither δD nor the activation energy is given where it forms for under 0.15 eV in this slab, since a face with so cheap a defect wouldn't stay as it was cut. Rates are from classical harmonic transition-state theory, with the forms in equilibrium with each other, and are poor for barriers under about 0.15 eV. All methods use r²SCAN's vibrations of all the free atoms, in which any mode under 0.8 THz counts as that, but for a saddle's unstable one. Diffusion is that of a walk on the listed hops. A hop with no prefactor of its own takes that of r²SCAN's limiting one, and a form with no vibrations of its own takes the entropy of r²SCAN's lowest. The walk's count of parallel paths can be threefold off. The temperatures stand for a working chip, an accelerated test and the hottest step in making its wiring, at zero pressure. The current's force isn't calculated here. Lengths are in Å, volumes in Å³, charges in e and moments in μB. Bader charges are rough, and are left out where the program found their basins unstable. In r²SCAN the Cu vacancy on (20-1) rests at 0 K as Al vacancy, Cu vacancy, Al on Cu's site and Cu adatom, which is 0.37 eV lower, and its barrier counts from there.", "search": {"about": "The potential tried hops of near atoms of either element into an empty site, and of two in a chain where one alone fell back. The defect had to stay within about 5 Å across, with at most three further misplaced atoms or empty sites, and no deeper than 1.6 Å. It sought no saddle over 7 eV. r²SCAN screened the likely hops by single points, and refined the lowest routes by climbing-image elastic bands.", "on the potential": {"forms": 19, "elastic bands": 217}, "in r²SCAN": {"single points": 30, "relaxations": 13, "elastic bands": 19}}, "effective formation energy of its lowest form, eV": {"r²SCAN": -0.07, "PBEsol": -0.09, "RPBE": -0.01, "spread": "0.08 eV, or 144% of their mean size"}, "supercell": [[10.164, -5.9908, 0.0], [10.164, 5.9908, 0.0], [0.0, 0.0, 23.0]], "top layers of the clean face, in r²SCAN": {"Al": {"mean Bader charge": 1.28}, "Cu": {"mean Bader charge": -1.88}}, "forms, with energies over each method's lowest": [{"form": 1, "energy, eV": {"r²SCAN": 0.0, "PBEsol": 0.0, "RPBE": 0.0}, "in r²SCAN": {"parts": [{"part": "Al vacancy", "site's depth under the top": 0.0, "neighbours": {"Cu": "1 at 1.77, 1 at 2.42", "Al": "1 at 2.34, 1 at 2.80, 1 at 2.85, 1 at 2.92"}, "neighbours in the perfect cell": {"Cu": "1 at 2.42, 2 at 2.46", "Al": "2 at 2.74, 1 at 2.76"}}, {"part": "Cu vacancy", "site's depth under the top": 0.3, "neighbours": {"Cu": "1 at 2.22, 1 at 2.72, 1 at 2.75", "Al": "1 at 2.45, 1 at 2.49, 1 at 2.53, 1 at 2.55"}, "neighbours in the perfect cell": {"Cu": "1 at 2.42, 1 at 2.61", "Al": "2 at 2.46, 2 at 2.49, 1 at 2.52"}}, {"part": "Al on Cu's site", "site's depth under the top": 0.3, "neighbours": {"Cu": "1 at 2.58, 1 at 2.61, 1 at 2.70", "Al": "1 at 2.59, 1 at 2.65, 1 at 2.71, 1 at 2.75"}}, {"part": "Cu adatom", "height over the top": -1.74, "straight beneath": "no atom", "neighbours": {"Al": "1 at 2.38, 1 at 2.41, 1 at 2.43, 1 at 2.52, 2 at 2.70", "Cu": "1 at 2.50, 1 at 2.61, 1 at 2.62"}}], "the parts' distances from each other, from an antisite's lattice site": [2.46, 2.46, 1.77, 4.07, 2.75, 2.67], "structure": {"elements, in order": "Al15Cu20Al25Cu19", "positions": [[12.1968, -1.4691, 7.3426], [4.0656, 1.5421, 7.8519], [14.2296, -1.9622, 9.3098], [16.2624, -1.4691, 7.3426], [8.1312, 1.5421, 7.8519], [8.1312, 4.0286, 9.3098], [10.164, 4.5217, 7.3426], [12.1968, 1.5421, 7.8519], [12.1968, 4.0286, 9.3098], [4.0656, -1.4691, 7.3426], [16.2624, 1.5421, 7.8519], [6.0984, -1.9622, 9.3098], [8.1312, -1.4691, 7.3426], [10.164, -4.4487, 7.8519], [10.164, -1.9622, 9.3098], [12.1968, -3.9244, 6.5], [2.0328, 0.0581, 8.0486], [12.1968, -3.4791, 9.0037], [12.1968, -0.4453, 9.616], [6.0984, 2.0664, 6.5], [6.0984, 0.0581, 8.0486], [6.0984, 2.5117, 9.0037], [16.2624, -0.4453, 9.616], [10.164, 2.0664, 6.5], [10.164, 0.0581, 8.0486], [10.164, 2.5117, 9.0037], [10.164, 5.5455, 9.616], [14.2296, 2.0664, 6.5], [14.2296, 0.0581, 8.0486], [14.2296, 2.5117, 9.0037], [4.0656, -0.4453, 9.616], [8.1312, -3.9244, 6.5], [18.2952, 0.0581, 8.0486], [8.1312, -3.4791, 9.0037], [8.1312, -0.4453, 9.616], [2.0368, 0.5145, 10.7879], [12.1763, -2.4705, 11.2878], [14.1001, -3.4255, 13.1062], [14.2203, -0.6984, 13.5405], [12.1675, -4.245, 14.8617], [6.1142, 0.4613, 10.7165], [6.1067, 3.4967, 11.2675], [8.2252, 2.5162, 13.1118], [18.3026, -0.6975, 13.5137], [4.2401, 0.3412, 14.6942], [10.1447, 0.4951, 10.8423], [10.1607, 3.5092, 11.2787], [12.2526, 2.5025, 13.0639], [2.0293, -0.7138, 13.526], [10.271, 1.7581, 14.7312], [14.2289, 0.5103, 10.802], [14.2686, 3.5425, 11.2996], [6.1208, -3.5557, 13.0797], [6.2083, -0.8908, 13.5475], [14.2274, 1.7399, 14.8014], [18.2952, 0.505, 10.787], [8.1268, -2.4337, 11.2623], [10.184, -3.5193, 13.1091], [10.1307, -0.7037, 13.5811], [8.146, -4.2756, 14.8036], [4.0684, 1.9804, 10.58], [10.1627, 5.9405, 12.0911], [12.1674, -2.0795, 13.6889], [8.1424, 1.9644, 10.5775], [4.0706, -0.0034, 12.1379], [16.2663, -2.1039, 13.6284], [6.045, 1.4556, 13.0315], [12.1973, 1.9809, 10.5687], [8.1257, 0.0402, 12.2849], [10.1795, 3.9017, 13.664], [12.1927, 0.3741, 14.4897], [16.2595, 1.975, 10.5545], [12.198, -0.0472, 12.0994], [4.0871, -2.067, 13.694], [16.2612, 0.3771, 14.4792], [10.1626, -4.0066, 10.5834], [16.2624, -0.0493, 12.0897], [8.1886, -2.187, 13.6115], [10.1818, -5.6192, 14.4873]]}}}, {"form": 2, "energy, eV": {"r²SCAN": 0.18, "PBEsol": 0.17, "RPBE": 0.14}, "in r²SCAN": {"parts": [{"part": "Al vacancy", "site's depth under the top": 0.0}, {"part": "Cu vacancy", "site's depth under the top": 0.3}, {"part": "Al on Cu's site", "site's depth under the top": 1.1}, {"part": "Cu adatom", "height over the top": -1.78, "straight beneath": "no atom", "neighbours": {"Al": "1 at 2.41, 2 at 2.44, 1 at 2.51, 1 at 2.53, 1 at 2.62", "Cu": "1 at 2.62, 2 at 2.68"}}], "the parts' distances from each other, from an antisite's lattice site": [2.46, 2.42, 1.79, 4.14, 2.79, 2.47], "its vibrations' entropy over form 1's, in k": 0.3, "its share of these defects at 300 °C": 0.04}}, {"form": 3, "energy, eV": {"r²SCAN": 0.37, "PBEsol": 0.3, "RPBE": 0.25}, "in r²SCAN": {"parts": [{"part": "Cu vacancy", "site's depth under the top": 0.3}]}}, {"form": 4, "energy, eV": {"r²SCAN": 0.43, "PBEsol": 0.43, "RPBE": 0.37}, "in r²SCAN": {"parts": [{"part": "Al vacancy", "site's depth under the top": 0.0}, {"part": "Cu vacancy", "site's depth under the top": 1.1}, {"part": "Al on Cu's site", "site's depth under the top": 0.3}, {"part": "Cu adatom", "height over the top": -1.72, "straight beneath": "no atom", "neighbours": {"Al": "3 at 2.41, 1 at 2.54, 1 at 2.61, 1 at 2.70", "Cu": "1 at 2.62, 1 at 2.67, 1 at 2.69"}}], "the parts' distances from each other, from an antisite's lattice site": [2.42, 2.46, 1.76, 4.14, 2.57, 2.68]}}, {"form": 5, "energy, eV": {"r²SCAN": 0.5, "PBEsol": 0.51, "RPBE": 0.39}, "in r²SCAN": {"parts": [{"part": "Al vacancy", "site's depth under the top": 0.0}, {"part": "Al on Cu's site", "site's depth under the top": 0.3}], "the parts' distances from each other, from an antisite's lattice site": [2.46]}}, {"form": 6, "energy, eV": {"r²SCAN": 0.74, "PBEsol": 0.71, "RPBE": 0.55}, "in r²SCAN": {"parts": [{"part": "Al vacancy", "site's depth under the top": 0.0}, {"part": "Al on Cu's site", "site's depth under the top": 1.1}], "the parts' distances from each other, from an antisite's lattice site": [2.42]}}, {"form": 7, "energy, eV": {"r²SCAN": 0.85, "PBEsol": 0.73, "RPBE": 0.63}, "in r²SCAN": {"parts": [{"part": "Cu vacancy", "site's depth under the top": 1.1}]}}, {"form": 8, "energy, eV": {"r²SCAN": 1.07, "PBEsol": 1.05, "RPBE": 0.84}, "in r²SCAN": {"parts": [{"part": "Al vacancy", "site's depth under the top": 0.0}, {"part": "Cu vacancy", "site's depth under the top": 0.3}, {"part": "Al on Cu's site", "site's depth under the top": 1.1}, {"part": "Cu adatom", "height over the top": 0.27, "straight beneath": "no atom", "neighbours": {"Cu": "1 at 2.38", "Al": "1 at 2.40, 1 at 2.43, 2 at 2.51"}}], "the parts' distances from each other, from an antisite's lattice site": [2.46, 2.42, 2.82, 4.14, 3.14, 2.64]}}, {"form": 9, "energy, eV": {"r²SCAN": 1.52, "PBEsol": 1.43, "RPBE": 1.19}, "in r²SCAN": {"parts": [{"part": "Cu vacancy", "site's depth under the top": 0.3}, {"part": "Cu vacancy", "site's depth under the top": 0.3}, {"part": "Cu adatom", "height over the top": 0.03, "straight beneath": "Al, 2.4 down", "neighbours": {"Al": "1 at 2.42, 1 at 2.54, 1 at 2.85", "Cu": "2 at 2.43"}}], "dumbbell": "Cu and Al share Al's site, 2.42 Å apart.", "the parts' distances from each other": [4.07, 2.76, 2.76], "other atoms far off any site, with that distance": [["Al", 1.35], ["Al", 1.24]]}}, {"form": 10, "energy, eV": {"r²SCAN": 1.53, "PBEsol": 1.37, "RPBE": 1.19}, "in r²SCAN": {"parts": [{"part": "Cu vacancy", "site's depth under the top": 1.1}, {"part": "Cu vacancy", "site's depth under the top": 0.3}, {"part": "Cu adatom", "height over the top": 0.25, "straight beneath": "no atom", "neighbours": {"Al": "1 at 2.36, 1 at 2.44, 1 at 2.50, 1 at 2.53", "Cu": "1 at 2.48"}}], "the parts' distances from each other": [4.14, 2.6, 2.88]}}], "hops, with energies likewise": [{"hop": 1, "from form": 3, "to form": 5, "moves": ["Al goes 2.45 Å, from Al's site to Cu's site"], "saddle, eV": {"r²SCAN": 0.88, "PBEsol": 0.8, "RPBE": 0.63}}, {"hop": 2, "from form": 1, "to form": 5, "moves": ["Cu goes 2.81 Å, from off the sites to Cu's site"], "saddle, eV": {"r²SCAN": 0.9, "PBEsol": 0.87, "RPBE": 0.64}, "r²SCAN Vineyard prefactor from form 1, THz": 12.0}, {"hop": 3, "from form": 1, "to form": 1, "moves": ["Al goes 3.72 Å, from Cu's site to Cu's site"], "saddle, eV": {"r²SCAN": 1.1, "PBEsol": 0.99, "RPBE": 0.99}, "r²SCAN Vineyard prefactor from form 1, THz": 44.0}, {"hop": 4, "from form": 2, "to form": 6, "moves": ["Cu goes 2.85 Å, from off the sites to Cu's site"], "saddle, eV": {"r²SCAN": 1.19, "PBEsol": 1.11, "RPBE": 0.86}}, {"hop": 5, "from form": 6, "to form": 7, "moves": ["Al goes 2.05 Å, from Cu's site to Al's site"], "saddle, eV": {"r²SCAN": 1.23, "PBEsol": 1.06, "RPBE": 0.96}}, {"hop": 6, "from form": 3, "to form": 4, "moves": ["Cu goes 2.55 Å, from Cu's site to off the sites", "Al goes 2.3 Å, from Al's site to Cu's site"], "saddle, eV": {"r²SCAN": 1.36, "PBEsol": 1.26, "RPBE": 1.05}}, {"hop": 7, "from form": 2, "to form": 4, "moves": ["Al goes 3.98 Å, from Cu's site to Cu's site"], "saddle, eV": {"r²SCAN": 1.5, "PBEsol": 1.35, "RPBE": 1.31}, "r²SCAN Vineyard prefactor from form 1, THz": 91.0}, {"hop": 8, "from form": 10, "to form": 8, "moves": ["Al goes 1.9 Å, from Al's site to Cu's site"], "saddle, eV": {"r²SCAN": 1.59, "PBEsol": 1.4, "RPBE": 1.25}}, {"hop": 9, "from form": 8, "to form": 6, "moves": ["Cu goes 3.19 Å, from off the sites to Cu's site"], "saddle, eV": {"r²SCAN": 1.69, "PBEsol": 1.64, "RPBE": 1.27}}, {"hop": 10, "from form": 6, "to form": 3, "moves": ["Cu goes 2.63 Å, from Cu's site to Cu's site", "Al goes 2.19 Å, from Cu's site to Al's site"], "saddle, eV": {"r²SCAN": 1.66, "PBEsol": 1.43, "RPBE": 1.18}, "r²SCAN Vineyard prefactor from form 1, THz": 1300.0}, {"hop": 11, "from form": 3, "to form": 9, "moves": ["Cu goes 2.72 Å, from Cu's site to off the sites", "Al goes 1.31 Å, from Al's site to off the sites", "Al goes 1.1 Å, from Al's site to off the sites"], "saddle, eV": {"r²SCAN": 1.71, "PBEsol": 1.62, "RPBE": 1.29}}, {"hop": 12, "from form": 3, "to form": 10, "moves": ["Cu goes 2.6 Å, from Cu's site to off the sites"], "saddle, eV": {"r²SCAN": 1.84, "PBEsol": 1.63, "RPBE": 1.43}, "r²SCAN Vineyard prefactor from form 1, THz": 260.0}], "directions": {"along [0-10]": {"the hops in one period of r²SCAN's route, each in some orientation and sense": [3, 2, 1, 1, 2], "limiting hop": {"r²SCAN": 3, "PBEsol": 3, "RPBE": 3}, "migration barrier, eV": {"r²SCAN": 1.1, "PBEsol": 0.99, "RPBE": 0.99, "spread": "0.12 eV, or 11% of their mean size"}, "each method's limiting saddle over the plain Cu vacancy on (20-1), eV": {"r²SCAN": 0.73, "PBEsol": 0.69, "RPBE": 0.73}, "rates": {"r²SCAN unstable mode, i THz": 1.1, "r²SCAN Vineyard prefactor from form 1, in the fixed cell, THz": 44.0, "log10 of the passages over one such saddle each way, per second, over the number of defects in the lowest form": {"100 °C": {"r²SCAN": -1.2, "PBEsol": 0.3, "RPBE": 0.3, "spread": 1.5}, "300 °C": {"r²SCAN": 4.0, "PBEsol": 5.0, "RPBE": 5.0, "spread": 1.0}, "400 °C": {"r²SCAN": 5.4, "PBEsol": 6.3, "RPBE": 6.3, "spread": 0.9}}}, "log10 of the defect's own diffusion coefficient at 300 °C, in cm²/s": {"r²SCAN": -11.2, "PBEsol": -10.4, "RPBE": -10.1}, "limiting saddle, in r²SCAN": {"moving atoms": [{"element": "Al", "off the straight line": 1.48, "neighbours": {"Cu": "1 at 2.46, 1 at 2.49", "Al": "1 at 2.74, 2 at 2.98"}}], "structure": {"elements, in order": "Al15Cu20Al25Cu19", "positions": [[12.1968, -1.4691, 7.3426], [4.0656, 1.5421, 7.8519], [14.2296, -1.9622, 9.3098], [16.2624, -1.4691, 7.3426], [8.1312, 1.5421, 7.8519], [8.1312, 4.0286, 9.3098], [10.164, 4.5217, 7.3426], [12.1968, 1.5421, 7.8519], [12.1968, 4.0286, 9.3098], [4.0656, -1.4691, 7.3426], [16.2624, 1.5421, 7.8519], [6.0984, -1.9622, 9.3098], [8.1312, -1.4691, 7.3426], [10.164, -4.4487, 7.8519], [10.164, -1.9622, 9.3098], [12.1968, -3.9244, 6.5], [2.0328, 0.0581, 8.0486], [12.1968, -3.4791, 9.0037], [12.1968, -0.4453, 9.616], [6.0984, 2.0664, 6.5], [6.0984, 0.0581, 8.0486], [6.0984, 2.5117, 9.0037], [16.2624, -0.4453, 9.616], [10.164, 2.0664, 6.5], [10.164, 0.0581, 8.0486], [10.164, 2.5117, 9.0037], [10.164, 5.5455, 9.616], [14.2296, 2.0664, 6.5], [14.2296, 0.0581, 8.0486], [14.2296, 2.5117, 9.0037], [4.0656, -0.4453, 9.616], [8.1312, -3.9244, 6.5], [18.2952, 0.0581, 8.0486], [8.1312, -3.4791, 9.0037], [8.1312, -0.4453, 9.616], [2.0656, 0.517, 10.8403], [12.2024, -2.4695, 11.2833], [14.0968, -3.4544, 13.152], [14.2203, -0.6959, 13.5386], [12.0847, -4.1886, 14.7861], [6.0984, 0.3722, 10.6072], [6.0984, 3.6365, 11.2509], [8.264, 2.5364, 13.152], [18.3045, -0.6959, 13.5387], [6.0985, 1.7734, 15.049], [10.1312, 0.517, 10.8403], [10.1584, 3.5214, 11.2834], [12.2457, 2.5288, 13.063], [2.1003, -0.6515, 13.5961], [10.2761, 1.8022, 14.786], [14.2298, 0.5102, 10.8014], [14.2567, 3.5632, 11.277], [6.0984, -3.4733, 13.1121], [6.0984, -0.6673, 13.7996], [14.2136, 1.7471, 14.7846], [18.295, 0.5102, 10.8014], [8.1041, -2.4276, 11.2771], [10.1151, -3.462, 13.0631], [10.0966, -0.6516, 13.5961], [8.1472, -4.2437, 14.7846], [4.1016, 1.9802, 10.6235], [10.1746, 5.9583, 12.0945], [12.1404, -2.0469, 13.6643], [8.0952, 1.9802, 10.6235], [4.1074, 0.0223, 12.2648], [16.2625, -2.1222, 13.7108], [6.0984, 1.576, 12.5996], [12.1939, 1.9833, 10.5643], [8.0894, 0.0224, 12.2649], [10.2204, 3.9439, 13.6644], [12.1794, 0.3883, 14.4861], [16.2624, 1.9851, 10.5773], [12.1862, -0.0325, 12.0945], [4.0945, -2.1002, 13.632], [16.2624, 0.3814, 14.5032], [10.1669, -4.0075, 10.5643], [16.2624, -0.017, 12.1197], [8.1023, -2.1002, 13.6321], [10.1815, -5.6025, 14.4862]]}}}, "across [0-10]": {"the hops in one period of r²SCAN's route, each in some orientation and sense": [10, 6, 7, 4], "limiting hop": {"r²SCAN": 10, "PBEsol": 10, "RPBE": 7}, "migration barrier, eV": {"r²SCAN": 1.66, "PBEsol": 1.43, "RPBE": 1.31, "spread": "0.35 eV, or 24% of their mean size"}, "form 1 isn't on this route, whose barrier from its own lowest form is, in eV": {"r²SCAN": 1.49, "PBEsol": 1.26, "RPBE": 1.17}, "each method's limiting saddle over the plain Cu vacancy on (20-1), eV": {"r²SCAN": 1.29, "PBEsol": 1.12, "RPBE": 1.06}, "rates": {"r²SCAN unstable mode, i THz": 2.4, "r²SCAN Vineyard prefactor from form 1, in the fixed cell, THz": 1300.0, "prefactor in a method with another limiting hop or lowest form, from r²SCAN's vibrations of those, as used, THz": {"RPBE": 91.0}, "log10 of the passages over one such saddle each way, per second, over the number of defects in the lowest form": {"100 °C": {"r²SCAN": -7.3, "PBEsol": -4.1, "RPBE": -3.8, "spread": 3.5}, "300 °C": {"r²SCAN": 0.5, "PBEsol": 2.6, "RPBE": 2.4, "spread": 2.1}, "400 °C": {"r²SCAN": 2.7, "PBEsol": 4.4, "RPBE": 4.1, "spread": 1.7}}}, "log10 of the defect's own diffusion coefficient at 300 °C, in cm²/s": {"r²SCAN": -14.4, "PBEsol": -12.6, "RPBE": -12.0}, "limiting saddle, in r²SCAN": {"moving atoms": [{"element": "Cu", "off the straight line": 0.52, "neighbours": {"Al": "2 at 2.42, 1 at 2.58, 2 at 2.99", "Cu": "1 at 2.57"}, "Bader charge": -0.82}, {"element": "Al", "off the straight line": 0.02, "neighbours": {"Cu": "1 at 2.58, 2 at 2.68", "Al": "2 at 2.73, 1 at 2.99"}, "Bader charge": 0.58}], "structure": {"elements, in order": "Al15Cu20Al25Cu19", "positions": [[12.1968, -1.4691, 7.3426], [4.0656, 1.5421, 7.8519], [14.2296, -1.9622, 9.3098], [16.2624, -1.4691, 7.3426], [8.1312, 1.5421, 7.8519], [8.1312, 4.0286, 9.3098], [10.164, 4.5217, 7.3426], [12.1968, 1.5421, 7.8519], [12.1968, 4.0286, 9.3098], [4.0656, -1.4691, 7.3426], [16.2624, 1.5421, 7.8519], [6.0984, -1.9622, 9.3098], [8.1312, -1.4691, 7.3426], [10.164, -4.4487, 7.8519], [10.164, -1.9622, 9.3098], [12.1968, -3.9244, 6.5], [2.0328, 0.0581, 8.0486], [12.1968, -3.4791, 9.0037], [12.1968, -0.4453, 9.616], [6.0984, 2.0664, 6.5], [6.0984, 0.0581, 8.0486], [6.0984, 2.5117, 9.0037], [16.2624, -0.4453, 9.616], [10.164, 2.0664, 6.5], [10.164, 0.0581, 8.0486], [10.164, 2.5117, 9.0037], [10.164, 5.5455, 9.616], [14.2296, 2.0664, 6.5], [14.2296, 0.0581, 8.0486], [14.2296, 2.5117, 9.0037], [4.0656, -0.4453, 9.616], [8.1312, -3.9244, 6.5], [18.2952, 0.0581, 8.0486], [8.1312, -3.4791, 9.0037], [8.1312, -0.4453, 9.616], [2.0328, 0.5007, 10.8185], [12.1968, -2.4163, 11.5545], [14.3937, -3.6548, 12.9822], [14.2623, -0.9924, 13.2663], [12.1968, -3.7548, 14.6019], [6.0849, 0.5163, 10.7878], [6.1526, 3.4914, 11.2732], [8.2125, 2.4398, 13.1572], [18.3188, -0.7559, 13.6261], [6.188, 1.677, 14.8085], [10.177, 0.4986, 10.8214], [10.0943, 3.5216, 11.259], [12.1968, 2.7064, 12.8374], [2.0328, -0.5683, 13.5669], [10.5904, 1.3472, 14.4218], [14.2166, 0.4986, 10.8214], [14.2992, 3.5216, 11.2591], [6.017, -3.5511, 13.1572], [6.0747, -0.7559, 13.6261], [13.8032, 1.3472, 14.4218], [18.3086, 0.5164, 10.7878], [8.077, -2.4993, 11.2732], [9.9998, -3.6548, 12.9822], [10.1312, -0.9924, 13.2663], [8.0415, -4.3138, 14.8085], [4.0529, 1.9651, 10.5203], [10.1489, 5.9094, 12.0943], [4.0406, 0.4604, 14.4934], [8.1463, 1.9669, 10.5933], [4.0806, -0.0814, 12.0943], [16.3341, -2.1765, 13.6563], [8.2734, 0.2981, 14.4376], [12.1968, 1.9512, 10.4908], [8.069, -0.087, 12.0752], [10.2196, 3.8698, 13.6656], [12.1968, -1.1788, 14.5058], [16.2473, 1.9669, 10.5933], [12.1968, 0.1413, 12.2992], [4.0099, -2.1211, 13.6657], [16.1201, 0.298, 14.4376], [10.1767, -4.0257, 10.5203], [16.3246, -0.087, 12.0752], [8.0594, -2.1765, 13.6563], [10.1889, -5.5303, 14.4934]]}}}}, "for reference, copper's vacancy on (111), calculated alike": {"migration barrier, eV": {"r²SCAN": 0.74, "PBEsol": 0.75, "RPBE": 0.63}, "activation energy, with its formation, eV": {"r²SCAN": 1.61, "PBEsol": 1.68, "RPBE": 1.35}}, "doubts": ["Some of these results are doubtful; see the notes after them."], "notes_on_the_results": {"doubts": ["On the potential it also had a lower form that was too wide, deep or tangled to be followed.", "We chose this cut among ideal ones. ", "In r²SCAN the Al adatom on (20-1) forms for under 0.15 eV, so in equilibrium this face wouldn't stay as it was cut.", "In r²SCAN the Cu vacancy on (20-1) forms for under 0.15 eV, so in equilibrium this face wouldn't stay as it was cut."]}, "run_times": ["r²SCAN relaxation of the crystal, and its stresses in each functional, in the DFT code (10 atoms): 344 s on 16 vCPUs (AMD EPYC).", "r²SCAN relaxation of the clean face in the DFT code (16 atoms): 28 s on 16 vCPUs (Intel Xeon).", "r²SCAN relaxation, 2 runs (79 to 80 atoms): 71 to 385 s each on 16 vCPUs (AMD EPYC 9755, Intel Xeon).", "r²SCAN single point, with a search for lower electronic states, in the DFT code, 12 runs (79 to 80 atoms): 282 to 702 s each on 16 vCPUs (AMD EPYC, AMD EPYC 9755, Intel Xeon, Intel Xeon 6975P-C).", "PBEsol single point, with a search for lower electronic states, in the DFT code, 11 runs (79 to 80 atoms): 106 to 293 s each on 16 vCPUs (AMD EPYC, AMD EPYC 9R45, Intel Xeon, Intel Xeon 6975P-C, Intel Xeon Platinum 8488C).", "RPBE single point, with a search for lower electronic states, in the DFT code, 12 runs (79 to 80 atoms): 113 to 280 s each on 16 vCPUs (AMD EPYC, AMD EPYC 9755, Intel Xeon, Intel Xeon 6975P-C, Intel Xeon Platinum 8488C).", "r²SCAN vibrations in the DFT code (80 atoms): 2,212 s on 16 vCPUs (Intel Xeon).", "search for forms and paths on a learned potential, 2 runs (79 atoms): 810 to 1,862 s each on 16 vCPUs (AMD EPYC).", "r²SCAN single points on proposed structures in the DFT code, 6 runs (79 atoms): 11 to 22 s each on one H100.", "r²SCAN relaxation, 18 runs (79 to 80 atoms): 9 to 23 s each on one H100.", "r²SCAN climbing-image elastic band in the DFT code, 5 runs (79 atoms): 442 to 2,950 s each on 16 vCPUs (AMD EPYC, Intel Xeon, Intel Xeon 6975P-C).", "r²SCAN climbing-image elastic band in the DFT code, 14 runs (79 atoms): 24 to 90 s each on one H100.", "r²SCAN vibrations, for some of the atoms, in the DFT code, 15 runs (79 atoms): 114 to 174 s each on one H100.", "PBEsol single point, with a search for lower electronic states, in the DFT code, 12 runs (79 atoms): 14 to 21 s each on one H100.", "r²SCAN single point, with a search for lower electronic states, in the DFT code, 11 runs (79 atoms): 22 to 33 s each on one H100.", "RPBE single point, with a search for lower electronic states, in the DFT code, 11 runs (79 atoms): 15 to 23 s each on one H100."]}